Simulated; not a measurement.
{"series": "The step along [011] between Al-ended (100) terraces, on the (3 -1 1) faces of B2 crystals", "what_changes": "the crystal", "about": "These values are gathered from the members' own records, and the series may have further members that aren't given here. A pair of members is compared in the methods that have both. The methods disagree on it if two put it in opposite orders, each by more than any stated margin, and it's otherwise too close to tell if one is within that margin. Signs are counted likewise. A percentage is null where the mean size is within the margin. Agreement between methods doesn't show that they're right.", "quantities": [{"quantity": "the step's energy, in meV/Å, with its lowest ending and the chemical potentials midway", "methods_and_checks": ["Single points in VASP on PBEsol's structures, each stretched to the method's own bulk lattice, at 0 K and with no reconstruction. The slabs are about 18 Å thick, with 0.3 eV of smearing. The method missed our check against 13 measured step energies: r²SCAN+rVV10 was within 20% on Cu, Ag, Pt and Pb, but far off on TiN(111) and Nb(110). Its dipoles were 28% and 76% under two measured ones."], "members": [{"member": "NiAl", "note": "Of the second ending: The thinner slab moves PBEsol's dipole of 0.056 debye by 0.046, so the dipoles are only rough.", "r²SCAN+rVV10": 123.8, "PBEsol": 107.9, "RPBE": 47.3, "LDA": 114.6}, {"member": "RuAl", "r²SCAN+rVV10": 358.5, "PBEsol": 322.6, "RPBE": 280.1, "LDA": 324.1}], "agreement": {"margin": 3.0, "all methods": {"on_each_member's_sign": {"agree": 2, "disagree": 0}, "on_each_pair's_order": {"agree": 1, "disagree": 0}}, "PBEsol against r²SCAN+rVV10": {"on_each_member's_sign": {"agree": 2, "disagree": 0}, "on_each_pair's_order": {"agree": 1, "disagree": 0}, "mean_difference": -25.9, "mean_absolute_difference_as_percent_of_the_mean_size": 10.7, "mean_absolute_difference_in_changes_between_members_as_percent_of_their_mean_size": 8.5}, "RPBE against r²SCAN+rVV10": {"on_each_member's_sign": {"agree": 2, "disagree": 0}, "on_each_pair's_order": {"agree": 1, "disagree": 0}, "mean_difference": -77.4, "mean_absolute_difference_as_percent_of_the_mean_size": 32.1, "mean_absolute_difference_in_changes_between_members_as_percent_of_their_mean_size": 0.8}, "LDA against r²SCAN+rVV10": {"on_each_member's_sign": {"agree": 2, "disagree": 0}, "on_each_pair's_order": {"agree": 1, "disagree": 0}, "mean_difference": -21.8, "mean_absolute_difference_as_percent_of_the_mean_size": 9.0, "mean_absolute_difference_in_changes_between_members_as_percent_of_their_mean_size": 10.7}}}, {"quantity": "the step's dipole, in debye for each period, with its lowest ending and the chemical potentials midway", "methods_and_checks": ["Single points in VASP on PBEsol's structures, each stretched to the method's own bulk lattice, at 0 K and with no reconstruction. The slabs are about 18 Å thick, with 0.3 eV of smearing. The method missed our check against 13 measured step energies: r²SCAN+rVV10 was within 20% on Cu, Ag, Pt and Pb, but far off on TiN(111) and Nb(110). Its dipoles were 28% and 76% under two measured ones."], "members": [{"member": "NiAl", "note": "Of the second ending: The thinner slab moves PBEsol's dipole of 0.056 debye by 0.046, so the dipoles are only rough.", "PBEsol": -0.199, "RPBE": -0.198, "LDA": 0.061}, {"member": "RuAl", "r²SCAN+rVV10": -0.743, "PBEsol": -0.679, "RPBE": -0.697, "LDA": -0.675}], "agreement": {"margin": 0.02, "all methods": {"on_each_member's_sign": {"agree": 1, "disagree": 1}, "on_each_pair's_order": {"agree": 1, "disagree": 0}}, "RPBE against PBEsol": {"on_each_member's_sign": {"agree": 2, "disagree": 0}, "on_each_pair's_order": {"agree": 1, "disagree": 0}, "mean_difference": -0.0085, "mean_absolute_difference_as_percent_of_the_mean_size": 2.2, "mean_absolute_difference_in_changes_between_members_as_percent_of_their_mean_size": 4.0}, "LDA against PBEsol": {"on_each_member's_sign": {"agree": 1, "disagree": 1}, "on_each_pair's_order": {"agree": 1, "disagree": 0}, "mean_difference": 0.132, "mean_absolute_difference_as_percent_of_the_mean_size": 30.1, "mean_absolute_difference_in_changes_between_members_as_percent_of_their_mean_size": 53.3}}}]}